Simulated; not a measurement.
{"formula": "MgHgSe2", "space_group": "Cm", "property": "second-order optical susceptibility", "method": {"name": "r²SCAN perturbation theory to third order, for the electrons at low frequency with the ions held, on the structure from r²SCAN+rVV10", "program": "The DFT code, with our own scripts for the figures over directions", "known_error": "In our tests on CdTe, ZnGeP₂, GaAs and ZnO, whose gaps in r²SCAN are under 1.5 eV, the largest entries were 1.2, 1.2, 1.35 and 3.2 times those measured with infrared light (ZnO's by Zu et al., arXiv:2304.14532), and a smaller entry was far rougher."}, "notes": ["The response has local fields but no excitons, and keeps r²SCAN's own gap, which is about 1.1 eV on its k-mesh, though a mesh can miss the band edges.", "d is half of χ⁽²⁾, in Voigt's notation with x along a, y along b and z normal to both. Symmetry, and Kleinman's at low frequency, gives the entries that aren't listed, and all change sign in the inverted crystal.", "A powder's d is Kurtz and Perry's root mean square over orientations, which ignores phase matching. The largest d is a size, without its sign.", "The tests that give the known error had no compound of Hg.", "The values leave out spin–orbit coupling.", "The remaining notes are on the crystal's structure and ground state.", "Without spin–orbit coupling, a narrow gap in r²SCAN+rVV10 of a compound of Sb, Te, Hg or Tl can be too wide as well as too narrow."], "structure": {"cell": {"a": 14.17, "b": 4.289, "c": 7.339, "beta": 100.29}, "sites": [["Mg", "2a", 0, 0, 0], ["Mg", "2a", 0.2525, 0, 0.7483], ["Hg", "2a", 0.5027, 0, 0.5032], ["Hg", "2a", 0.75, 0, 0.2372], ["Se", "2a", 0.0693, 0, 0.7], ["Se", "2a", 0.3118, 0, 0.4379], ["Se", "2a", 0.5585, 0, 0.1754], ["Se", "2a", 0.8164, 0, 0.9197]], "relaxed_in": "r²SCAN+rVV10", "starting_structure": "a calculated one from the Alexandria database"}, "values": {"powder_d_pm_per_V": 36.4, "largest_d_with_pump_and_harmonic_polarised_alike_pm_per_V": 50.7, "light_polarised_for_that_d": "at θ = 61° from z and φ = 70° from x", "d_pm_per_V": {"d11": -45.5, "d32": 35.3, "d12": 27.1, "d13": 24.6, "d33": -18.6, "d31": -17.6}, "refractive_indices_for_light_polarised": {"at θ = 31° from z and φ = 0° from x": 2.539, "at θ = 59° from z and φ = 180° from x": 2.558, "along b": 2.642}, "miller_ratio_pm_per_V": 0.201}, "ground_state": {"method": "r²SCAN+rVV10", "program": "dft", "energy_above_hull_meV_per_atom": 35, "magnetic_order": "none"}, "notes_on_the_results": {"notes": ["Miller's ratio is the powder's d over the cube of the mean linear susceptibility. The run bounds its own numerical error at 0.02 pm/V in an entry of d."]}, "run_times": {"this_property": ["r²SCAN DFPT Raman tensors and χ⁽²⁾ with their ground state (8 atoms, 108 k-points, 600-point k-mesh for the density and further k-points of its own for the field's response): 15 min on 16 vCPUs (Intel Xeon)."]}}